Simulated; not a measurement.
{"formula": "MnSn2Te4", "space_group": "C2/m", "property": "lattice thermal conductivity", "of": {"temperature_K": 600}, "method": {"name": "the phonons' Boltzmann equation with three-phonon, four-phonon and isotope scattering but none by electrons or spins, and wave-like tunnelling between branches, on forces from r²SCAN+rVV10", "program": "The DFT code, phono3py 4.13 and FourPhonon 1.3, with our own scripts for the force constants", "known_error": "In our tests near 300 K, some in PBEsol, crystals that were too anharmonic for this method or had imaginary modes came out at 0.3 to 4 times the measured value."}, "notes": ["The crystal is taken as perfectly ordered, and any mixing of its elements on one kind of site, as in a solid solution, would usually lower the conductivity, and greatly if their masses differ widely.", "An element's sites are numbered in the order in which the structure lists them.", "The supercells' electrons are smeared by 0.2 eV, which weakens any anomaly that comes from the Fermi surface.", "Wavevectors q are in the reciprocal axes of the conventional cell.", "The values leave out spin–orbit coupling.", "The remaining notes are on the crystal's structure and ground state.", "r²SCAN+rVV10 can give a metal moments that are too large, or that the real one lacks, and can choose the wrong order."], "caution": "Some of these results are doubtful; see the notes after them.", "structure": {"cell": {"a": 15.377, "b": 4.131, "c": 7.333, "beta": 115.52}, "sites": [["Mn", "2a", 0, 0, 0], ["Sn", "4i", 0.2633, 0, 0.2836], ["Te", "4i", 0.1108, 0, 0.4424], ["Te", "4i", 0.3863, 0, 0.0388]], "relaxed_in": "r²SCAN+rVV10", "starting_structure": "a calculated one from the Alexandria database"}, "values": {"conductivity_W_per_m_K": null}, "ground_state": {"method": "r²SCAN+rVV10", "program": "dft", "energy_above_hull_meV_per_atom": 48, "magnetic_order": "antiferromagnetic"}, "notes_on_the_results": {"notes": ["The conductivity isn't settled, since in displacements as large as thermal motion's at 600 K the cubic forces are 35.5% of the harmonic ones, and we trust force constants of the lattice at rest only up to 30%. The fitted force constants give no imaginary phonon.", "Its phonons' widths are on average 9.5% of their frequencies, where we trust this perturbation theory only up to 8%. Without four-phonon scattering, whose calculated rates are unsure once they are so high, the mean width would be 5.8%. The solution itself came to 0.56 W/(m K), as a mean over directions. That and the figures below may be far off, and count as no values. In our tests, crystals that were too anharmonic mostly came out at 0.4 to 0.9 times their measured conductivities, but CuI at 4 times. The force constants were fitted to the forces in 100 randomly displaced supercells, without the long-range forces of Born charges, which need a gap.", "By direction, the solution came to 0.54 W/(m K) along a, 0.67 along b and 0.49 along c, and its principal values are 0.47, 0.54 and 0.67. The lowest lies along the normal to a and b.", "The forces are those of the antiferromagnetic state that was calculated, at 0 K. Heat that the spins carry is left out, and so is their scattering of phonons. That scattering would lower the lattice's part, above all where the spins are disordered. In r²SCAN+rVV10 the crystal has no gap, or one of under 0.1 eV. Heat that electrons carry, which is most of a good metal's, is left out, and so is their scattering of phonons. In our test, InAs, InSb and black phosphorus, whose calculated gaps are under 0.1 eV, came within 13% of their measured conductivities. Cu, TiC and θ-TaN came within 15% of the lattice's part in published calculations that have that scattering, but W was 4 times as high. Al was about 2 to 3.5 times as high as published even without it. TiN, HfN, TaC and NbC, which were checked for their high values, were 4 to 9 times as high as published lattice parts.", "The heat capacity is 1.37 MJ/(m³ K). In displacements as large as classical thermal motion's, the cubic forces are 36% of the harmonic ones. The strongest bonds set that figure, which says little of a loosely held atom. Over all the modes, most of which carry little heat, the phonons' widths are on average 9.5% of their frequencies, and would be 5.8% without four-phonon scattering. Four-phonon collisions make 16% of the scattering of those that carry the heat.", "Half of the heat is carried by phonons below 27 cm⁻¹, and nine tenths below 67, in a spectrum that reaches 186 and whose widest gap runs from 159 to 169. Half is carried by free paths of over 9.1 nm, in modes that hold 1.1% of the heat capacity. Half is carried by phonons that are faster than 1.5 km/s, and half by those that live longer than 5.0 ps. These medians follow whichever modes still carry the heat, so more scattering can raise them.", "By frequency, in steps of 10 cm⁻¹ from zero, the shares of the heat are 7, 26, 23, 15, 7, 7, 6, 3 and 2%, with 5% above 90. By branch, counted from the lowest at each wavevector, the first 6 carry 26, 26, 26, 4, 3 and 4%, and the other 15 together 11%.", "These are the 8 modes with the largest shares of the heat on this mesh of 1,530 wavevectors, each with its number of equivalent wavevectors, its frequency, speed and lifetime, and their joint share: branch 3 at q = (0, 1/17, 0), ×2, 16 cm⁻¹, 3.2 km/s, 38 ps, 4.1%; branch 3 at q = (1/5, 0, 0), ×2, 15 cm⁻¹, 3.1 km/s, 24 ps, 2.3%; branch 3 at q = (1/5, 1/17, −1/9), ×4, 21 cm⁻¹, 2.8 km/s, 14 ps, 2.1%; branch 2 at q = (1/5, 0, −1/9), ×2, 9 cm⁻¹, 1.4 km/s, 82 ps, 2.0%; branch 3 at q = (1/5, 0, −1/9), ×2, 18 cm⁻¹, 3.1 km/s, 15 ps, 1.6%; branch 3 at q = (1/5, 1/17, 0), ×4, 21 cm⁻¹, 3.0 km/s, 9.7 ps, 1.6%; branch 2 at q = (1/5, 1/17, 0), ×4, 11 cm⁻¹, 1.7 km/s, 30 ps, 1.5%; branch 3 at q = (0, 0, 1/9), ×2, 15 cm⁻¹, 2.7 km/s, 16 ps, 1.3%. The modes nearest Γ also stand for the longer waves that the mesh misses, so their shares, and those of the lowest frequencies, depend on the mesh. The four-phonon rates are sampled at random, so the lifetime and share of a mode that is scattered mostly that way can be far off.", "It would be 16% higher without four-phonon scattering, the same with one isotope of each element, and the same by relaxation times, which treat every collision as resisting the flow. Tunnelling between modes gives 23% of it, or 0.13 W/(m K), which is left out of the shares of the heat above. Our own correction for the longest sound waves, which phono3py's mesh samples poorly, gives 9% of the conductivity. In grains of 100 nm, whose walls scatter every phonon, it is 0.49 W/(m K), or 87% as much. That includes 0.13 W/(m K) of tunnelling, which was calculated again with the walls' scattering added to the modes' widths. Of the heat in those grains, tunnelling aside, half is carried below 30 cm⁻¹ and nine tenths below 71, and the lowest three branches carry 74%. With tunnelling, the conductivity within such a grain is 0.47 W/(m K) along a, 0.59 along b and 0.42 along c. Tunnelling isn't calculated again for the mean values without four-phonon scattering and with one isotope of each element, but is held at 0.13 W/(m K).", "By the fitted force constants, the lowest optical mode at Γ is 48 cm⁻¹, moving the atoms mostly along b, with 57% of its kinetic energy on Sn and 43% on Te (43% on Te1); and the lowest mode of the waves that double the cell, at q = (1, 0, 1/2), is 20 cm⁻¹, moving the atoms mostly along b, with 59% of its kinetic energy on Te (36% on Te1 and 22% on Te2) and 35% on Sn. Under 40 cm⁻¹ the fit can be off by tens of cm⁻¹, and can hide a weak instability. A mode can be low because its atoms are heavy, so these shares needn't show which atom is held most loosely.", "At 600 K its phonons are strongly damped. Heat then also shifts their frequencies, which is left out, and can change the value by a third or more.", "A separate calculation of its harmonic spectrum, by frozen waves, found no imaginary mode at its own wavevectors."]}, "run_times": {"this_property": ["Drawing of randomly displaced supercells: 1 s on 4 vCPUs (Intel Xeon).", "r²SCAN+rVV10 single point, 104 runs (spin-polarised): from 31 s (42 atoms, 12 k-points) to 4.2 min (70 atoms, 12 k-points) on 16 vCPUs, summing to 2.5 h.", "phono3py and FourPhonon, phonon Boltzmann transport with three-phonon scattering and randomly sampled four-phonon processes, after a fit of force constants to given forces (7 atoms, 1,530 three-phonon q-points): 5.9 min on 16 vCPUs (Intel Xeon).", "Together these used 41 vCPU-hours."]}}